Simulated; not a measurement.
{"formula": "HfTiIn2", "space_group": "P4/mmm", "property": "magnetic ground state among collinear orders", "method": {"name": "r²SCAN", "program": "dft", "known_error": "On metals with no moment on V to Ni or in an f shell in our tests, it told rightly whether a magnet has a net moment or is an antiferromagnet in 4 of 7, gave moments to 7 of 18 that have no magnetic order, and made weak magnets' moments several times too large. Its competing phases and elements may have used any of our builds. Put on one zero, their energies agreed within 0.13 meV per atom in nine of ten, but about one magnetic run in fifty ended in another state."}, "notes": ["The moments are spins alone, and a site's is that within a sphere whose radius is about 0.4 of its atom's shortest bond.", "The values with spin–orbit coupling rest on a further run, with no atom moved and the spins started along c. All the others leave it out.", "r²SCAN can give a metal moments that are too large, or that the real one lacks, and can choose the wrong order."], "caution": "Some of these results are doubtful; see the notes after them.", "structure": {"cell": {"a": 3.052, "c": 8.741}, "sites": [["Hf", "1a", 0, 0, 0], ["Ti", "1b", 0, 0, 0.5], ["In", "2h", 0.5, 0.5, 0.2583]], "relaxed_in": "r²SCAN", "starting_structure": "a calculated one from the Alexandria database"}, "values": {"magnetic_order": "antiferromagnetic", "kind_of_order_is_decided_in_this_method": true, "net_moment_μB_per_formula_unit": 0.0, "site_moments_μB": {"Ti": [0.97, -0.97]}, "with_spin_orbit": {"sizes_of_spin_moments_μB": {"Ti": 0.97}}, "without_it_on_the_same_k_points": {"sizes_of_spin_moments_μB": {"Ti": 0.97}}, "list_of_orders": [{"order": "the ground state's order (spins opposed in half of the Ti–Ti pairs at 3.05 Å, all at 4.32 Å and none at 8.75 Å)", "energy_meV_per_magnetic_atom": -7.8}, {"order": "spins opposed in half of the Ti–Ti pairs at 3.05 Å, half at 4.32 Å and none at 8.75 Å (0.7 μB on Ti)", "energy_meV_per_magnetic_atom": -3.6}, {"order": "parallel spins", "energy_meV_per_magnetic_atom": 0}, {"order": "spins opposed in half of the Ti–Ti pairs at 3.05 Å, half at 4.32 Å and all at 8.75 Å (0.7 μB on Ti)", "energy_meV_per_magnetic_atom": 0.7}, {"order": "spins opposed in all of the Ti–Ti pairs at 3.05 Å, none at 4.32 Å and none at 8.75 Å (0.7 μB on Ti)", "energy_meV_per_magnetic_atom": 2.1}]}, "ground_state": {"method": "r²SCAN", "program": "dft", "energy_above_hull_meV_per_atom": 7}, "notes_on_the_results": {"notes": ["By their coarse meshes of k-points, the list's energies can be several meV off.", "Spins are opposed in half of the Ti–Ti pairs at 3.05 Å and in all at 4.32 Å. The spins form alternating (100) layers, 3.1 Å apart.", "This is the lowest state found from 12 collinear starts. The list's distances and energies, per Ti, are from rougher runs with fewer k-points, on the structure relaxed from parallel spins. With the two compared states relaxed and with the full k-points, this state lies 12.2 meV per Ti below the state without moments. The list leaves out further states, from +1.8 up.", "In its magnetic order, a distortion strains the crystal by up to 0.3%, which is averaged out in the structure that is given."]}}